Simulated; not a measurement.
{"formula": "Cr3Ga", "space_group": "Pm-3n", "property": "magnetic ordering temperature, exchange couplings and magnons", "method": {"name": "r²SCAN linear response, with a classical Monte Carlo", "program": "The DFT code and UppASD 6.0.2"}, "notes": ["The spins are turned slightly, with all the electrons free to relax, and the energy is mapped on E = −Σ J e·e over pairs of unit vectors, so a positive J favours parallel spins.", "The Curie–Weiss temperature is much rougher than an ordering temperature, and can have the wrong sign where couplings compete.", "A coupling's neighbours are the number of such pairs that an atom of its first site has, on average.", "The remaining notes are on the crystal's structure and ground state.", "r²SCAN can give a metal moments that are too large, or that the real one lacks, and can choose the wrong order.", "r²SCAN's large moments on Cr made several metals' volumes over 5% too large in our tests."], "caution": "Some of these results are doubtful; see the notes after them.", "structure": {"cell": {"a": 4.859}, "sites": [["Cr", "6c", 0.25, 0, 0.5], ["Ga", "2a", 0, 0, 0]], "relaxed_in": "r²SCAN", "starting_structure": "a measured one from the Crystallography Open Database"}, "values": {"neel_temperature_K": 935, "mean_field_temperature_K": 2080, "curie_weiss_temperature_K": -3320, "model_keeps_the_order": true, "magnon_bandwidth_meV": 506, "fastest_magnon_speed_km_per_s": 120, "mean_spins_with_what_they_induce_μB": {"Cr": 3.16}, "chief_couplings": [{"pair": "Cr–Cr", "distance_Å": 2.43, "neighbours": 2, "spins": "opposed", "J_meV": -225.4}, {"pair": "Cr–Cr", "distance_Å": 2.98, "neighbours": 4, "spins": "opposed", "J_meV": -74.1}, {"pair": "Cr–Cr", "distance_Å": 2.98, "neighbours": 2, "spins": "parallel", "J_meV": -43.1}, {"pair": "Cr–Cr", "distance_Å": 2.98, "neighbours": 2, "spins": "parallel", "J_meV": -4.0}, {"pair": "Cr–Cr", "distance_Å": 4.55, "neighbours": 4, "spins": "parallel", "J_meV": -2.9}, {"pair": "Cr–Cr", "distance_Å": 4.55, "neighbours": 4, "spins": "opposed", "J_meV": 0.9}, {"pair": "Cr–Cr", "distance_Å": 4.55, "neighbours": 8, "spins": "half opposed", "J_meV": -0.1}, {"pair": "Cr–Cr", "distance_Å": 4.86, "neighbours": 2, "spins": "parallel", "J_meV": 6.9}, {"pair": "Cr–Cr", "distance_Å": 4.86, "neighbours": 4, "spins": "parallel", "J_meV": 2.2}, {"pair": "Cr–Cr", "distance_Å": 5.43, "neighbours": 2, "spins": "opposed", "J_meV": -15.7}, {"pair": "Cr–Cr", "distance_Å": 5.43, "neighbours": 6, "spins": "opposed", "J_meV": -3.4}, {"pair": "Cr–Cr", "distance_Å": 5.7, "neighbours": 2, "spins": "parallel", "J_meV": -6.2}, {"pair": "Cr–Cr", "distance_Å": 5.7, "neighbours": 6, "spins": "67% opposed", "J_meV": -2.2}]}, "ground_state": {"method": "r²SCAN", "program": "dft", "energy_above_hull_meV_per_atom": null, "magnetic_order": "antiferromagnetic"}, "notes_on_the_results": {"notes": ["The state that began with all its spins parallel has lost its moments, and lies 204 meV per spin above this order in r²SCAN, which is far less than parallel spins do in the model. So its spins don't follow the model, and none of these values can be relied on.", "In this calculation it is a metal.", "All of one atom's couplings add up to: Cr +713 meV. In such a sum each counts as positive where it favours this order. The model fades them out between 12 and 24 Å, and each sum is of the faded ones, though the chief couplings are given whole. Pairs that the crystal's symmetry relates have different couplings in this order, which no Heisenberg model on a rigid lattice would give. One cause may be that the order strains the cell, so that the pairs' lengths differ from those listed by up to 0.15 Å. The couplings are therefore averaged for all but the magnons, and then add up to: Cr +538 meV. In the model, parallel spins lie 698 meV per spin above this order, with the structure held.", "In the model this order is stable against every small turn, so no spiral, canting or other order lies lower.", "Couplings that oppose this order cancel 33% of those that favour it. The Monte Carlo's figure is sensitive to errors in that share.", "The magnons are from linear spin-wave theory without anisotropy. The higher magnons would be broadened by the electrons' spin flips.", "The response is on a k-mesh of 686 points, with a smearing of 0.1 eV.", "A metal's distant couplings converge slowly. In our test on 142 metals of up to 16 atoms, by the force theorem, a k-mesh 1.5 times as fine, with the couplings faded out by 36 Å, changed the mean-field temperature by a median 1%. It changed those stiffnesses and magnon speeds that we would give as values by a median 3%, and one in ten by over 14%, and it reversed the order's stability against small turns in 9 of the metals.", "The remaining notes are on the crystal's structure and ground state.", "The energy above the hull isn't given, since it didn't pass our checks.", "Its volume ends 14% larger than in the measured structure from which it began, which is beyond the usual error.", "In its magnetic order, a distortion strains the crystal by up to 0.2% and shifts atoms by up to 0.09 Å, which is averaged out in the structure that is given."]}, "run_times": {"this_property": ["r²SCAN single point (8 atoms, 128 k-points, spin-polarised, light settings): 11 s on 4 vCPUs (AMD EPYC).", "r²SCAN single point with exchange couplings (8 atoms, 686 k-points, spin-polarised): 9.2 min on 8 vCPUs (Intel Xeon).", "UppASD, classical Heisenberg Monte Carlo temperature scan with the model's ground state and spin waves (6 spins and 8,988 couplings per cell, supercells of some thousands of spins): 17 min on 4 vCPUs (AMD EPYC).", "Together these used 2.4 vCPU-hours."]}}